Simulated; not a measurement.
{"formula": "La2PdPt4Ge3", "space_group": "P-4m2", "property": "electric field gradients and quadrupole couplings", "method": {"name": "r²SCAN", "program": "dft", "known_error": "In our tests on 74 crystals, 83 quadrupole couplings of various elements lay typically 10% from the measured ones, and within 25% four times in five, though small ones can be far off."}, "notes": ["Spin–orbit coupling is left out, which can move the gradients at and beside Pt. In our tests it moved some heavy elements' by next to nothing, and Bi's in Bi₂Se₃ by over half."], "caution": "Some of these results are doubtful; see the notes after them.", "structure": {"cell": {"a": 4.319, "c": 10.498}, "sites": [["La", "2g", 0, 0.5, 0.2405], ["Pd", "1a", 0, 0, 0], ["Pt", "1c", 0.5, 0.5, 0.5], ["Pt", "1d", 0, 0, 0.5], ["Pt", "2g", 0, 0.5, 0.8559], ["Ge", "1b", 0.5, 0.5, 0], ["Ge", "2g", 0, 0.5, 0.6252]], "relaxed_in": "r²SCAN", "starting_structure": "a calculated one from the Alexandria database"}, "values": {"sites": null}, "ground_state": {"method": "r²SCAN", "program": "dft", "energy_above_hull_meV_per_atom": 53, "magnetic_order": "none"}, "notes_on_the_results": {"notes": ["The gradients are for atoms at rest. Vzz is the tensor's principal value of largest size, in 10²¹ V/m², and η its asymmetry. A site's number counts its element's sites in the structure's order. None is given as a value, since a gradient at Pt didn't settle.", "The gradient at Pt1 didn't settle, since its Vzz of about +2.37 changes by 0.69 on a coarser mesh of k-points.", "At Pt2, Vzz = +1.75 along c and η = 0. A coarser mesh of k-points changes it by 19%.", "At Pt3, Vzz = +13.6 at right angles to c and η = 0.33.", "By Löwdin's projections, Pt2's d orbitals hold 9.00 electrons, and dxy + dx²−y² − (dxz + dyz)/2 − dz² is −0.01, with z along the axis of Vzz; Pt3's d orbitals hold 8.99 electrons, and dxy + dx²−y² − (dxz + dyz)/2 − dz² is −0.08, with z along the axis of Vzz. These counts move charge from anions to cations, so they compare only between sites with like neighbours, and to about 0.03 electron. A positive imbalance makes Vzz more positive, but uneven p orbitals, which aren't counted, often outweigh it.", "Vzz at other sites: La +3.73, Pd +1.79, Ge1 −3.23, Ge2 −3.55.", "At another element's site that isn't called unsure, a coarser mesh of k-points may change the gradient by up to a quarter, or by 0.04 × 10²¹ V/m² where it is small."]}, "run_times": {"this_property": ["r²SCAN single point with electric field gradients (10 atoms, 1,960 k-points, 800 eV cutoff): 1.9 min on 16 vCPUs (AMD EPYC).", "r²SCAN single point with electric field gradients (10 atoms, 968 k-points, 800 eV cutoff): 3.0 min on 4 vCPUs (AMD EPYC).", "r²SCAN single point (10 atoms, 432 k-points): 47 s on 4 vCPUs (AMD EPYC).", "Together these used 46 vCPU-minutes."]}}